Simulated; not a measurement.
{"formula": "CrPS", "space_group": "P2_13", "property": "magnetic ordering temperature, exchange couplings and magnons", "method": {"name": "r²SCAN linear response, with a classical Monte Carlo", "program": "The DFT code and UppASD 6.0.2", "known_error": "On insulators it came within a fifth of the measured ordering temperature for 10 of 16 in our first test, but within a quarter for only 3 of 11 in a second, where it gave 0.5 to 5 times the measured one."}, "notes": ["The spins are turned slightly, with all the electrons free to relax, and the energy is mapped on E = −Σ J e·e over pairs of unit vectors, so a positive J favours parallel spins.", "The magnons are from linear spin-wave theory without anisotropy.", "The response is on a k-mesh of 125 points, with 132 empty bands and a smearing of 0.05 eV.", "The Curie–Weiss temperature is much rougher than an ordering temperature, and can have the wrong sign where couplings compete.", "A coupling's neighbours are the number of such pairs that an atom of its first site has, on average.", "With the same couplings, quantum spins S would have mean-field and Curie–Weiss temperatures (S + 1)/S times as large as these classical ones.", "For Cr, Mn, Fe and Ni, r²SCAN's couplings are about 1.1 to 1.7 times too strong (judging by Alaei et al., arXiv:2504.15764). Classical spins order too low, which partly hides that in the temperature.", "The remaining notes are on the crystal's structure and ground state.", "r²SCAN can choose the wrong magnetic order, or give one to a crystal that really has none."], "caution": "The crystal's structure or ground state is in some doubt; see the notes after the results.", "values": {"curie_temperature_K": 573, "mean_field_temperature_K": 730, "curie_weiss_temperature_K": 730, "model_keeps_the_order": true, "magnon_bandwidth_meV": 173, "spin_wave_stiffness_meV_Å2": 358, "exchange_stiffness_pJ_per_m": 8.8, "mean_spins_with_what_they_induce_μB": {"Cr": 3.0}, "chief_couplings": [{"pair": "Cr–Cr", "distance_Å": 4.1, "neighbours": 6, "J_meV": 21.7}, {"pair": "Cr–Cr", "distance_Å": 4.12, "neighbours": 6, "J_meV": 9.2}, {"pair": "Cr–Cr", "distance_Å": 5.81, "neighbours": 6, "J_meV": 0.7}]}, "structure": {"cell": {"a": 5.815}, "sites": [["Cr", "4a", 0.0014, 0.0014, 0.0014], ["P", "4a", 0.6078, 0.6078, 0.6078], ["S", "4a", 0.3942, 0.3942, 0.3942]], "relaxed_in": "r²SCAN", "starting_structure": "a calculated one from the Alexandria database"}, "ground_state": {"method": "r²SCAN", "program": "dft", "energy_above_hull_meV_per_atom": 76, "magnetic_order": "ferromagnetic"}, "notes_on_the_results": {"notes": ["In this calculation it is an insulator. The moment on P (0.11 μB) counts as induced, and not as a spin.", "All of one atom's couplings add up to: Cr +189 meV. The model fades them out between 7 and 14 Å, and each sum is of the faded ones, though the chief couplings are given whole.", "In the model this order is stable against every small turn, so no spiral, canting or other order lies lower.", "The remaining notes are on the crystal's structure and ground state.", "Without a U, the gap in r²SCAN of a compound with moments on an open d shell can be several times too narrow."]}, "run_times": {"this_property": ["r²SCAN single point (12 atoms, 5×5×5 k-mesh, spin-polarised, light settings): 9 s on 4 vCPUs (Intel Xeon).", "r²SCAN single point with exchange couplings (12 atoms, 5×5×5 k-mesh, spin-polarised): 5.1 min on 4 vCPUs (Intel Xeon).", "UppASD, classical Heisenberg Monte Carlo temperature scan with the model's ground state and spin waves (4 spins and 448 couplings per cell, supercells of some thousands of spins): 17 s on 16 vCPUs (Intel Xeon).", "Together these used 26 vCPU-minutes."]}}